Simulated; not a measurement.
{"formula": "MgRh2Al3", "space_group": "Cmcm", "property": "Bader charges", "method": {"name": "r²SCAN, with Bader's analysis of the density", "program": "our DFT code", "known_error": "In our tests on over 100 crystals, our DFT code's and VASP's mean charges of an element differed by 0.01 e in the median, and by about 0.3 e at most, in perchlorates, where our DFT code's match a calculation with all the electrons."}, "notes": ["Sites are numbered by element in the order of the structure's list, and are given only where an element's atoms differ by 0.05 e or more.", "A Bader charge is not an oxidation state: in a salt it's usually smaller, and in an alloy it also counts how the atoms share the space.", "Our own script averages the atoms' charges, and gives any maximum of the density on a bond between two like atoms of a non-metal or metalloid to those atoms.", "Electrons between the atoms, as in an electride, count as an atom's unless the density has a maximum there."], "values": {"mean_charges_e": {"Mg": 1.5, "Rh": -3.29, "Al": 1.7}, "charges_of_unlike_sites_e": {"Al1": 1.8, "Al2": 1.65}, "mean_basin_volumes_Å3": {"Mg": 7.2, "Rh": 34.1, "Al": 9.6}}, "structure": {"cell": {"a": 8.856, "b": 8.367, "c": 5.625}, "sites": [["Mg", "4c", 0, 0.003, 0.25], ["Rh", "8e", 0.2659, 0, 0], ["Al", "4c", 0, 0.4992, 0.25], ["Al", "8g", 0.2484, 0.7503, 0.25]], "relaxed_in": "r²SCAN", "starting_structure": "a calculated one from the Alexandria database"}, "ground_state": {"method": "r²SCAN", "program": "our DFT code", "energy_above_hull_meV_per_atom": 109, "magnetic_order": "none"}, "run_times": {"this_property": ["Our DFT code, r²SCAN single point with Bader charges (12 atoms, 448 k-points): 29 s on 16 vCPUs (Intel Xeon)."]}}